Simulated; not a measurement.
{"formula": "Pd3AuIn", "space_group": "Cmcm", "property": "orbital make-up of the electronic states", "method": {"name": "r²SCAN, with Löwdin's projections of the states", "program": "our DFT code", "known_error": "In our tests on 61 crystals, our DFT code and VASP agreed within 0.05 eV on a centre and 1 point on a share nine times in ten, but another choice of orbitals often changes a share by 10 to 60% of itself, and typically moves a centre by 0.1 eV, or by 0.3 for an early metal's d and 0.7 for a metal's p."}, "notes": ["Our DFT code projects the states on free atoms' orbitals, made orthogonal by Löwdin's method, and our own script averages over energy, so counts and shares are approximate.", "A shell's centre is the mean energy of the middle 80% of its filled states, over all its element's atoms, and its marks are the means around their 10% and 90% points. Its count includes its share of the bonds, so a formally empty shell has one too.", "Energies are from the Fermi level, and states are counted down to −12 eV, or −17 for In 5s and In 5p. A shell may have gaps between its marks, so its centre is a mean and needn't be a level. Weight in a distant band can pull a mark far out, and the centre too.", "Densities of states are of both spins, and are converged to about 5%, except beside narrow peaks and in dips. Those at the Fermi level are averaged over about 0.1 eV, so beside a steep edge they take in its tail.", "The rest of the states lies in shells that aren't named, such as most elements' outer s, or in no orbital, as between the atoms. Most metals' empty p shells aren't projected on, so their neighbours' counts and shares take in part of that weight.", "These states are calculated without spin–orbit coupling, which would split Au 5d and In 5p."], "structure": {"cell": {"a": 4.613, "b": 12.71, "c": 5.716}, "sites": [["Pd", "4c", 0, 0.0003, 0.25], ["Pd", "8f", 0, 0.1874, 0.5032], ["Au", "4c", 0, 0.3802, 0.25], ["In", "4c", 0, 0.6184, 0.25]], "relaxed_in": "r²SCAN", "starting_structure": "a calculated one from the Alexandria database"}, "values": {"filled_shells": {"Pd 4d": {"electrons_per_atom": 9.4, "centre_eV": -2.5, "lower_mark_eV": -4.7, "upper_mark_eV": -0.9}, "Au 5d": {"electrons_per_atom": 9.7, "centre_eV": -4.43, "lower_mark_eV": -5.5, "upper_mark_eV": -1.9}, "In 5s": {"electrons_per_atom": 1.2, "centre_eV": -6.09, "lower_mark_eV": -8.0, "upper_mark_eV": -1.3}, "In 5p": {"electrons_per_atom": 2.0, "centre_eV": -3.7, "lower_mark_eV": -6.0, "upper_mark_eV": -0.9}}, "states_at_the_fermi_level_per_eV_per_atom": 0.41, "mean_states_per_eV_per_atom_in_ranges_from_the_fermi_level": {"−1.5 to 0 eV": 1.15, "−0.3 to 0 eV": 0.47, "0 to 0.3 eV": 0.37, "0 to 1.5 eV": 0.33}, "shares_at_the_fermi_level_percent": {"Pd 4d": 55, "In 5p": 15, "In 5s": 7, "Au 5d": 5, "the rest": 18}, "states_at_the_fermi_level_per_eV_per_atom_of_its_element": {"Pd 4d": 0.37, "Au 5d": 0.097, "In 5s": 0.14, "In 5p": 0.31}}, "ground_state": {"method": "r²SCAN", "program": "our DFT code", "energy_above_hull_meV_per_atom": 88, "magnetic_order": "none"}, "notes_on_the_results": {"notes": ["Within 1.5 eV of the Fermi level the density of states, per eV and atom and averaged over about 0.1 eV, is highest (2.05) at −1.10 eV. Within 1.5 eV of the Fermi level it is lowest (0.27) at +0.65 eV."]}, "run_times": {"this_property": ["Our DFT code, r²SCAN single point with density of states (10 atoms, 384 k-points, 2,700-point k-mesh for the density of states): 24 s on 16 vCPUs (AMD EPYC)."]}}